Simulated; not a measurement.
{"film": "amorphous In–Ga–Zn oxide (In:Ga:Zn = 3:2:1)", "defect": "one added H", "method": "Plane-wave PAW DFT in VASP 6.6.1, with the potentials In_d, Ga_d_GW, Zn, O and H, at 450 eV, in a periodic amorphous cell of about 72 metal atoms, made self-consistent at the one k-point (¼, ¼, ¼). Each run begins with a rough one in PBEsol, which in a charged cell gives a BRMIX warning, as it starts from neutral atoms. Every run is a single point at a structure that r²SCAN relaxed in our DFT code, in a cell that a learned potential had quenched. A defect's structure is a minimum from a search about one site. It needn't be the lowest there, nor its charge the stable one. The cell has one defect for about 100 O, and a uniform background cancels any charge. Its O are matched to the perfect film's by the least movement, which also names any vacant site, and a distance from the defect is from the nearest of that site and its H. r²SCAN and LAK are meta-GGAs, and HSE06 is a screened hybrid. A shift is a core electron's binding energy, as XPS sees it, less its element's mean in the perfect cell. An initial-state shift has no hole, and is that of the depth of r²SCAN's 1s level, for the metals too. A shift with the hole comes from the cost in total energy of taking an electron from one atom's O 1s, In 3d, Ga 2p or Zn 2p shell and out of the cell, while the valence electrons relax, without spin, and the atoms and the other core electrons are held. That cost less the 1s level's depth is set against its mean over eight O, or two atoms of that metal, drawn at random from the perfect cell, and the difference is added to the initial-state shift. A defect's cell is aligned with the perfect one on the levels of the half of the atoms that lie furthest from the defect. The atoms described are any hydroxyl's O, the nearest metal to any H on metal and, where electrons are trapped, the nearby metal or pair of metals whose spheres gain most s electrons in r²SCAN. Beside an H, those must also match the metals that hold the electrons in our DFT code. If that leaves no O or no metal, the most changed one is added, which is that within 4 Å whose 1s level the defect moves most, up or down. In, Ga and Zn count as bonded to O within 2.65, 2.35 and 2.5 Å, and to H within 2.45, 2.2 and 2.25, and H to O within 1.3.", "film's_making": "The film is modelled by 8 cubic, periodic and stoichiometric cells of 174 atoms, with no surface and no hydrogen of their own. A learned potential cooled each from a melt, at 10 K/ps from 1,900 to 700 K, at no pressure. r²SCAN relaxed the cells to zero pressure, though a cube keeps a shear stress of about 1 GPa, and aged them: it put a vacancy (neutral, and +2) or a proton at each O, or a hydride beside each metal atom, relaxed, undid that and relaxed again, and kept any form that was over 0.04 eV lower with no O–O or metal–metal bond. A wider search can still find lower ones. A sputtered or ALD film isn't made so, and its structure may differ.", "known_errors": "An initial-state shift can have the wrong sign beside a defect: in our first 450 or so defects, r²SCAN's hole added 0.4 to 1.0 eV at a hydroxyl, and took 0.3 to 1.0 eV from a metal with trapped electrons, 0.2 ± 0.1 from a hydride's metal and 0.1 ± 0.2 from an O beside a vacancy. Beside a charged defect that was alone, with no free carriers, the shifts would be roughly 0.2 eV higher for each positive charge and lower for each negative one, which can be 100% of them, and that isn't added. The few drawn atoms leave the zero of the shifts with a hole unsure by about 0.04 eV, or 8% of a shift of 0.5 eV. In five defects' cells, a cutoff of 600 eV or four k-points moved r²SCAN's shifts by at most 0.01 eV, or 2% of their mean size. Between gases, such shifts were within about 5% of those of PySCF with all electrons, though each metal had only two or three gases. No larger cell was tried, and no second code has repeated a film.", "lab_check": "Against hydroxyls' measured O 1s shifts in eight crystalline hydroxides and oxyhydroxides, r²SCAN's were 14% (0.16 eV) off on average, mostly too small, which passes our bar of 25%. LAK's and HSE06's were 12% off. In amorphous InGaZnO₄, ZnGa₂O₄ and ZnAl₂O₄, seven separations of O 1s from a metal's line, less the same in that metal's own oxide, were 92% (0.23 eV) off in r²SCAN, which misses that bar, though the sources themselves scatter by 0.1 to 0.3 eV. The shifts of metal–metal bonds in GaSe and InSe had the right sign and were 33% too small, but are too few for a test. No shift at a vacancy or a hydride was checked.", "series": "XPS shifts: added H atoms in amorphous In–Ga–Zn oxide (In:Ga:Zn = 3:2:1)", "cell": {"name": "cell 8, site 129", "atoms_with_no_defect": "In36 Ga24 Zn12 O102", "side_Å": 13.08, "film's_density_g/cm³": 6.15}, "charge": "−1", "hydrogen_is": "H on metal", "atoms_within_4_Å_of_the_defect_or_described_below,_by_their_numbers_in_this_cell,_xyz_in_Å": "H 174: 0.00 0.00 0.00; In 21: -0.73 0.62 1.60; In 7: -0.73 0.78 -1.89; O 81: -1.62 -1.18 -1.30; O 143: 1.38 0.99 -1.84; O 79: -0.03 2.39 0.87; O 156: 1.69 -2.00 0.40; In 5: 2.25 -0.82 -1.21; O 93: 2.59 0.37 0.77; O 158: 0.02 -1.24 2.49; In 13: -0.30 -2.79 -0.32; Ga 49: 1.90 -0.97 2.02; O 173: -2.63 -0.15 1.35; O 170: -2.46 1.46 -0.96; In 11: 1.67 2.56 -0.39; Ga 40: -3.14 -0.54 -0.37; O 129: 0.75 -2.37 -2.18; O 92: -0.89 -0.10 -3.78; Zn 60: -1.06 -2.09 -3.11; O 90: -1.67 -3.41 1.16; O 77: -0.57 3.11 -2.41", "about_this_form": ["This form came from a search for H on metal, which usually isn't the lowest at this charge: in r²SCAN a hydroxyl beside a metal–metal bond is often lower."], "atoms": [{"line": "O 1s of atom 93", "is": "the most changed O within 4 Å", "neighbours_(and_how_many_O_each_metal_has)": "Ga at 1.89 Å (5 O), Ga at 1.96 Å (5 O), In at 2.33 Å (5 O), In at 2.64 Å (6 O)", "from_the_defect_Å": 2.73, "in_the_perfect_film": "Ga at 1.86 Å (5 O), Ga at 1.90 Å (5 O), In at 2.27 Å (6 O)", "moved_from_there_Å": 0.42, "initial-state_shift_in_r²SCAN_eV": -0.08, "of_which_the_change_from_the_perfect_film_eV": 0.46, "shift_with_the_hole_eV": {"r²SCAN": -0.21, "LAK": -0.2, "HSE06": -0.23}}, {"line": "In 3d of atom 21", "is": "the nearest metal to an H on metal", "neighbours": "O at 2.03, 2.07, 2.20 and 2.21 Å; H at 1.86 Å; nearest metal Ga at 3.10 Å", "from_the_defect_Å": 1.86, "in_the_perfect_film": "O at 2.01, 2.05, 2.11, 2.28 and 2.35 Å; nearest metal Ga at 3.04 Å", "moved_from_there_Å": 0.16, "initial-state_shift_in_r²SCAN_eV": 0.0, "of_which_the_change_from_the_perfect_film_eV": -0.18, "shift_with_the_hole_eV": {"r²SCAN": -0.14, "LAK": -0.17, "HSE06": -0.13}}], "other_atoms_within_4_Å": {"columns": "the atom (and its neighbours), its distance from the defect in Å, its initial-state shift in r²SCAN, and the change in that from the perfect film, in eV", "rows": ["In 7 (5 O and 1 H, was 5 O) 2.17 0.22 0.04", "O 81 (In2GaZn, was In3Ga) 2.39 -0.34 -0.26", "O 143 (In4) 2.51 0.58 0.11", "O 79 (In3) 2.54 -0.29 -0.33", "O 156 (In2GaZn) 2.65 0.04 0.08", "In 5 (5 O) 2.68 0.62 0.21", "O 158 (In3Ga) 2.78 0.17 -0.18", "In 13 (6 O) 2.82 -0.23 0.00", "Ga 49 (5 O) 2.94 0.09 0.04", "O 173 (In2Ga) 2.96 -0.29 -0.01", "O 170 (In2GaZn) 3.02 -0.20 -0.28", "In 11 (6 O) 3.08 0.10 0.20", "Ga 40 (5 O) 3.20 -0.20 -0.09", "O 129 (In3Zn) 3.31 -0.02 -0.36", "O 92 (InGaZn2) 3.88 0.16 -0.28", "Zn 60 (5 O) 3.89 -0.21 -0.38", "O 90 (In3) 3.97 -0.31 0.13", "O 77 (In3Zn) 3.98 -0.12 -0.26"]}, "initial-state_shifts_in_r²SCAN_of_the_cell's_102_O": {"mean_change_from_the_perfect_film_of_the_12_within_4_Å_eV": -0.1, "greatest_eV": {"here": 1.31, "at_the_same_sites_in_the_perfect_film": 1.36}, "number_over_+0.8_eV": {"here": 2, "at_the_same_sites_in_the_perfect_film": 2}}, "rough_addition_to_the_shifts_beside_the_defect_if_it_were_alone,_with_no_background_or_free_carriers,_as_a_point_charge_in_the_film's_calculated_static_permittivity_eV": -0.18, "mean_seconds_for_one_hole_on_16_vCPUs,_with_the_last_two_starting_from_r²SCAN's_orbitals": {"the start in PBEsol": 282, "r²SCAN": 469, "LAK": 691, "HSE06": 3196}, "run_times": ["r²SCAN ground state, with core levels and field gradients, in VASP, 2 runs (174 to 175 atoms): 703 to 791 s each on 16 vCPUs (AMD EPYC, Intel Xeon).", "single points with a core hole in r²SCAN, then LAK, then HSE06, in VASP, 2 runs (175 atoms): 4,349 to 4,934 s each on 16 vCPUs (AMD EPYC, Intel Xeon).", "LAK ground state, with core levels and field gradients, in VASP (175 atoms): 720 s on 16 vCPUs (Intel Xeon).", "HSE06 ground state, with core levels and field gradients, in VASP (175 atoms): 2,452 s on 16 vCPUs (AMD EPYC)."]}